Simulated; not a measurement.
{"formula": "Ca6Au5Sb", "space_group": "Immm", "property": "relaxed structure and formation energy", "method": {"name": "r²SCAN", "program": "dft", "known_error": "On alloys and other crystals with few anions or none in our tests, it missed measured formation enthalpies by 0.05 eV per atom and volumes by 1.5% on average. Its competing phases and elements may have used any of our builds. Put on one zero, their energies agreed within 0.13 meV per atom in nine of ten, but about one magnetic run in fifty ended in another state."}, "notes": ["A learned potential took the relaxation's first steps, and DFT finished it. No distortion of lower symmetry was looked for, except any that an order of spins or orbitals brings, so the crystal may be unstable against one.", "The values with spin–orbit coupling rest on a further run, with no atom moved. All the others leave it out.", "The hull is built from a list of measured and predicted phases of these elements, in the same method. Most of those were relaxed by a learned potential and then loosely by DFT, which in a few left the potential's cell as it was.", "In our tests the cohesive energies of 22 transition metals missed by 0.4 eV per atom on average, and a compound carries its elements' errors in proportion.", "The states at the Fermi level are averaged over about 0.1 eV.", "A label such as Ca1 counts that element's sites, in the structure's order.", "The formation energy is relative to fcc Ca, fcc Au and rhombohedral Sb.", "Our list of phases has no other structure of this formula, so none was compared."], "values": {"formation_energy_eV_per_atom": -0.874, "energy_above_hull_meV_per_atom": 53, "cohesive_energy_eV_per_atom": 3.55, "band_gap_eV": 0.0, "states_at_fermi_level_per_eV_per_atom": 0.44, "unenhanced_sommerfeld_coefficient_mJ_per_K2_per_mol_of_atoms": 1.03, "density_g_per_cm3": 7.64, "volume_Å3_per_atom": 24.41, "magnetic_order": "none", "formation_energy_with_spin_orbit_eV_per_atom": -0.871, "band_gap_with_spin_orbit_eV": 0.0, "states_at_fermi_level_with_spin_orbit_per_eV_per_atom": 0.44, "dimensions_of_bonding": 3, "is_polar": false, "nearest_neighbours_Å": {"Ca–Au": 3.06, "Ca–Sb": 3.18}, "neighbours": {"Ca1": "6 Au (2 at 3.12, 2 at 3.13 and 2 at 3.29 Å), 2 Sb at 3.18 Å and 6 Ca (1 at 3.59, 4 at 3.66 and 1 at 3.79 Å)", "Ca2": "7 Au at 3.06 to 3.20 Å, 1 Sb at 3.22 Å and 6 Ca at 3.59 to 3.73 Å", "Au1": "8 Ca (4 at 3.12 and 4 at 3.20 Å) and 4 Au at 3.62 Å", "Au2": "8 Ca (2 at 3.13, 4 at 3.14 and 2 at 3.19 Å) and 6 Au (2 at 3.59, 2 at 3.62 and 2 at 3.69 Å)", "Au3": "8 Ca (2 at 3.06, 4 at 3.16 and 2 at 3.29 Å) and 4 Au (2 at 3.59 and 2 at 3.69 Å)", "Sb": "8 Ca (4 at 3.18 and 4 at 3.22 Å)"}, "shortest_distances_of_other_pairs_Å": {"Au–Sb": 3.69}, "lowest_mixture_of_other_formulas": [{"formula": "CaAu", "space_group": "P2_1/m", "share_of_atoms": 0.593, "formation_energy_eV_per_atom": -0.853, "structure_is_by_analogy": true}, {"formula": "Ca5AuSb3", "space_group": "Cmc2_1", "share_of_atoms": 0.25, "formation_energy_eV_per_atom": -1.172, "structure_is_from": "our own calculations"}, {"formula": "Ca7Au10", "space_group": "Cmce", "share_of_atoms": 0.157, "formation_energy_eV_per_atom": -0.817, "structure_is_by_analogy": true}], "energy_above_that_mixture_meV_per_atom": 53}, "structure": {"cell": {"a": 5.106, "b": 7.378, "c": 15.549}, "sites": [["Ca", "4g", 0, 0.243, 0], ["Ca", "8l", 0, 0.2526, 0.3312], ["Au", "2b", 0, 0.5, 0.5], ["Au", "4i", 0, 0, 0.1648], ["Au", "4j", 0.5, 0, 0.327], ["Sb", "2c", 0.5, 0.5, 0]], "relaxed_in": "r²SCAN", "before_relaxation": {"source": "a calculated one from the Alexandria database", "space_group": "Immm", "cell": {"a": 5.157, "b": 7.402, "c": 15.66}, "sites": [["Ca", "4g", 0, 0.2436, 0], ["Ca", "8l", 0, 0.2525, 0.3311], ["Au", "2b", 0, 0.5, 0.5], ["Au", "4i", 0, 0, 0.1654], ["Au", "4j", 0.5, 0, 0.3293], ["Sb", "2c", 0.5, 0.5, 0]]}}, "notes_on_the_results": {"notes": ["The relaxed crystal is itself among the listed phases, one from Alexandria.", "No lower state came from starting with parallel spins."]}, "run_times": {"relaxation_and_ground_state": ["The learned potential PET-MAD, first guess at the structure, which DFT may not use (12 atoms): 13 s on 4 vCPUs (AMD EPYC).", "r²SCAN single point, 4 runs (12 atoms): from 16 s (135 k-points, light settings) to 27 s (135 k-points, spin-polarised, light settings) on 4 vCPUs (AMD EPYC), summing to 85 s.", "r²SCAN single point (12 atoms, 320 k-points): 22 s on 16 vCPUs (AMD EPYC).", "r²SCAN relaxation (12 atoms, 135 k-points, 5 steps): 10 s on 16 vCPUs (AMD EPYC).", "r²SCAN single point with band energies (12 atoms, 160 k-points, bands at 162 k-points): 20 s on 16 vCPUs (AMD EPYC).", "r²SCAN single point with density of states (12 atoms, 72 k-points, 576-point k-mesh for the density of states): 11 s on 16 vCPUs (AMD EPYC).", "r²SCAN+SOC single point with density of states (12 atoms, 72 k-points, 576-point k-mesh for the density of states): 49 s on 16 vCPUs (AMD EPYC).", "Together these used 36 vCPU-minutes."]}}